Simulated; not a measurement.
{"formula": "Li2UO3", "space_group": "Cmmm", "property": "band gap", "method": {"name": "HSE06, without phonons or spin–orbit coupling", "program": "dft", "known_error": "We have no test on such magnets, and in our tests on four magnetic dioxides of actinides HSE06 missed the measured gap by 0.3 eV on average."}, "notes": ["Whether the gap is direct is judged in the zone of the magnetic cell, which is twice as large as the crystal's primitive cell and folds its bands.", "Spin–orbit coupling, which is left out, splits a partly filled f shell, and may change this gap markedly.", "The remaining notes are on the crystal's structure and ground state.", "The ground state's moments on uranium are the spins alone, without the orbital moments that spin–orbit coupling brings. The real moments on uranium, and their order, may be quite different, or they may vanish.", "r²SCAN+U can choose the wrong magnetic order, or give one to a crystal that really has none."], "caution": "The crystal's structure or ground state is in some doubt; see the notes after the results.", "values": {"band_gap_eV": 2.52, "gap_type": "indirect", "least_direct_gap_eV": 2.75, "band_gap_with_spin_orbit_eV": null, "sizes_of_the_largest_moments_within_atomic_spheres_μB": {"U": 1.66}}, "structure": {"cell": {"a": 4.483, "b": 9.587, "c": 3.574}, "sites": [["Li", "4i", 0, 0.1589, 0], ["U", "2c", 0.5, 0, 0.5], ["O", "2d", 0, 0, 0.5], ["O", "4i", 0, 0.3554, 0]], "relaxed_in": "r²SCAN+U (U = 1 eV on uranium)", "starting_structure": "a calculated one from the Alexandria database"}, "ground_state": {"method": "r²SCAN+U", "program": "dft", "energy_above_hull_meV_per_atom": 38, "band_gap_eV": 1.75, "band_gap_with_spin_orbit_eV": 1.57, "magnetic_order": "antiferromagnetic"}, "notes_on_the_results": {"notes": ["HSE06 with spin–orbit coupling isn't set up here for magnets. The change that the coupling makes in r²SCAN+U would leave a gap of 2.34 eV, but what it does to this partly filled shell there needn't hold in HSE06.", "The remaining notes are on the crystal's structure and ground state.", "An order of the f orbitals strains the crystal by up to 0.4%, which is averaged out in the structure that is given."]}, "run_times": {"this_property": ["HSE06 single point with band energies, with its SCF unconverged, 2 runs (12 atoms, 64 k-points, bands at 2 k-points, spin-polarised): 74 to 86 s each on 16 vCPUs (AMD EPYC).", "PBEsol+U single point, with its SCF unconverged (12 atoms, 16 k-points, spin-polarised): 10 s on 4 vCPUs (AMD EPYC).", "PBEsol+U single point, 2 runs (12 atoms, 16 k-points, spin-polarised): 5 to 14 s each on 4 vCPUs (AMD EPYC).", "PBEsol+U search for the lowest filling of the orbitals (12 atoms, 16 k-points, spin-polarised, light settings): 43 s on 4 vCPUs (AMD EPYC).", "HSE06 single point with band energies (12 atoms, 64 k-points, bands at 2 k-points, spin-polarised): 3.2 min on 16 vCPUs (AMD EPYC).", "Together these used 99 vCPU-minutes."]}}